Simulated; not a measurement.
{"formula": "VTe4", "space_group": "P4/mcc", "property": "refractive index and optical absorption", "method": {"name": "r²SCAN+rVV10 by independent particles, moved to HSE06's gap, without excitons, local fields, phonons or spin–orbit coupling", "program": "dft", "known_error": "We have no test on magnets, and in our tests on 54 other crystals with direct gaps over 1.2 eV, it missed the refractive index measured below the gap by 3% on average."}, "notes": ["In a magnet one shift for all transitions is crude, and those within an ion's own shell, which colour many such crystals, are missing. If p, d or f levels of Te form a band edge, spin–orbit coupling mixes them, which can shrink the spread between polarisations.", "Spin–orbit coupling, which is left out, may change the gap and this spectrum.", "HSE06 can open a false gap in a magnetic chalcogenide, pnictide or intermetallic compound of V, Cr, Fe, Co or Ni that is really a metal, or make a real gap far too wide: in one of our tests three times the measured one.", "The onsets share the error of HSE06's gap. In our tests on 44 magnetic insulators of 3d metals, HSE06 missed the measured gap, mostly an edge of absorption, by 0.7 eV on average, and was usually too wide.", "The remaining notes are on the crystal's structure and ground state.", "r²SCAN+rVV10 can choose the wrong magnetic order, or give one to a crystal that really has none."], "caution": "The crystal's structure or ground state is in some doubt; see the notes after the results.", "values": {"refractive_index_at_long_wavelengths": 5.55, "electronic_permittivity": 30.8, "refractive_index_at_589_nm": 4.83, "refractive_index_at_589_nm_by_polarisation": {"across c": 5.27, "along c": 3.9}, "birefringence_at_long_wavelengths": 2.709, "birefringence_at_589_nm": 1.372, "abbe_number": null, "onset_of_direct_absorption_at_1_per_μm_eV": 0.64, "onset_above_band_gap_eV": 0.4, "onset_of_direct_absorption_at_10_per_μm_eV": 0.65, "direct_absorption_at_589_nm_per_μm": 59, "efficiency_of_an_ideal_solar_cell_0.5_μm_thick_by_direct_absorption_percent": 2.3}, "structure": {"cell": {"a": 6.391, "c": 7.184}, "sites": [["V", "2a", 0, 0, 0.25], ["Te", "8m", 0.1408, 0.3173, 0]], "relaxed_in": "r²SCAN+rVV10", "starting_structure": "a calculated one, made by putting other elements into a structure from the Materials Project or the Crystallography Open Database and relaxing it with the learned potential PET-OMat"}, "ground_state": {"method": "r²SCAN+rVV10", "program": "dft", "energy_above_hull_meV_per_atom": 86, "magnetic_order": "antiferromagnetic"}, "notes_on_the_results": {"notes": ["Every transition is moved up by 0.13 eV, which makes the least direct gap 0.64 eV, as in HSE06. The band gap in HSE06 is 0.24 eV, and without phonons nothing is absorbed between the two.", "The transition across r²SCAN+rVV10's least direct gap is allowed: its Kane energy 2|p|²/m is 1.70 eV, as a mean over polarisations (2.5 across c and 0.00 along c).", "Some polarisation reaches 1 per μm at 0.64 eV, and at 0.77 eV all of them do, a spread of 0.13 eV. By axis, it is first reached at 0.64 eV across c and 0.77 eV along c.", "Up to 8 eV, the mean ε₂, smoothed, has peaks of 30 at 0.8 eV and 28 at 2.2 eV.", "Light of 589 nm lies above the direct gap, so the index there is the real part of a complex one, which we haven't tested and which can change fast with the wavelength. The mean index doesn't rise from 656 nm to 486, where it is 4.87 and 3.27, so it has no Abbe number.", "Sunlight (AM1.5G) offers 69.0 mA/cm² above the band gap of 0.24 eV, of which a film 500 nm thick on a mirror, with no reflection at its front, absorbs 61.1 by direct transitions. With only the radiative loss of a perfect absorber with that gap, a film's efficiency would be 2.3%.", "The remaining notes are on the crystal's structure and ground state.", "Learned potentials relaxed some other structures of this formula and put them higher, and DFT didn't calculate them, so one may still be lower.", "Calculated moments can open a gap as narrow as this crystal's in one that is really a metal, as r²SCAN's do in TaSe₂, though a real gap may also be wider."]}, "run_times": {"this_property": ["HSE06 single point with band energies, 3 runs (20 atoms, 3×3×3 k-mesh, spin-polarised): from 92 s (bands at 9 k-points) to 3.0 min (bands at 26 k-points) on 32 vCPUs (AMD EPYC), summing to 7.0 min.", "PBEsol+U single point, 6 runs (20 atoms, 4 k-points, spin-polarised): 6 to 18 s each on 4 vCPUs, summing to 61 s.", "PBEsol+U search for the lowest filling of the orbitals (20 atoms, 4 k-points, spin-polarised, light settings): 42 s on 4 vCPUs (Intel Xeon 6975P-C).", "HSE06 single point with band energies (20 atoms, 3×3×3 k-mesh, bands at 9 k-points, spin-polarised): 8.7 min on 32 vCPUs (AMD EPYC).", "r²SCAN+rVV10 single point with independent-particle optics, 2 runs (20 atoms, 160 k-points, spin-polarised): 91 s (1 k-point for the optics, 52 empty bands) and 28 min (123 empty bands) on 16 vCPUs (AMD EPYC).", "Together these used 16 vCPU-hours."]}}